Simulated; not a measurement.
{"material": "amorphous Sb₂₄Ge₈S₆₈", "nominal_atomic_percent": {"Ge": 8.0, "S": 68.0, "Sb": 24.0}, "how_its_cells_were_made": "A learned potential (a NEP) cooled 6 melts of about 100 atoms (starting temperature 1200 K) at 0.7 K/ps, under 0.3 GPa, and another, PET-MAD, annealed them. VASP, in r²SCAN+rVV10 without spin, then relaxed each glass's atoms and volume at 0 K. The melts were cooled under a load, which was chosen to bring six trial glasses near their measured densities. So fast a quench leaves more disorder than a real glass has, and the composition may really crystallise or unmix.", "cell": "Number 6 of 6. One cell's values scatter about the glass's.", "atoms_in_the_cell": {"Ge": 8, "S": 68, "Sb": 24}, "structure": {"method": "A learned potential's quench, last relaxed in r²SCAN+rVV10 by our DFT code.", "cubic_cell_side_angstrom": 13.901, "positions_angstrom": {"Ge": [[11.43, 0.26, 0.35], [6.7, 11.91, 0.62], [5.8, 8.61, 7.79], [12.02, 8.05, 3.69], [8.96, 7.38, 11.89], [10.2, 1.91, 3.34], [1.12, 7.8, 7.95], [3.64, 12.42, 13.08]], "S": [[2.04, 6.62, 6.37], [10.28, 13.88, 2.26], [6.84, 4.28, 6.68], [9.71, 6.02, 4.89], [2.31, 8.69, 9.61], [11.25, 1.69, 5.34], [4.3, 8.76, 2.4], [0.33, 9.54, 6.76], [12.98, 10.02, 11.31], [13.54, 0.75, 0.7], [5.99, 3.13, 9.72], [8.09, 2.18, 4.06], [11.14, 3.64, 2.43], [10.82, 7.63, 5.58], [11.96, 3.0, 8.1], [2.24, 11.87, 11.45], [11.44, 10.38, 8.06], [9.69, 9.08, 13.05], [4.97, 6.71, 8.54], [8.54, 12.32, 11.54], [10.36, 1.61, 12.92], [5.43, 3.37, 0.96], [3.74, 6.3, 13.47], [7.6, 4.23, 12.52], [2.05, 9.16, 13.41], [3.57, 3.98, 7.38], [10.38, 6.7, 10.36], [5.03, 12.64, 6.58], [7.55, 10.27, 1.87], [7.74, 10.57, 5.66], [13.34, 2.84, 11.2], [8.12, 13.21, 13.31], [1.09, 8.22, 1.1], [8.24, 0.82, 7.63], [5.51, 10.23, 9.26], [12.46, 13.3, 10.52], [2.55, 1.76, 9.81], [7.96, 8.01, 7.61], [4.45, 0.58, 12.86], [5.77, 13.55, 9.89], [3.77, 6.93, 3.15], [8.72, 12.32, 5.1], [4.75, 8.94, 5.84], [7.2, 6.45, 2.08], [10.68, 11.77, 5.13], [2.5, 11.49, 4.68], [9.08, 5.54, 13.44], [6.14, 13.47, 2.12], [13.5, 6.67, 9.12], [10.27, 4.04, 8.03], [13.1, 9.94, 3.6], [9.94, 10.44, 9.4], [11.48, 12.16, 6.99], [0.64, 2.42, 6.25], [2.7, 12.49, 1.17], [2.59, 5.16, 10.58], [3.36, 1.03, 4.65], [1.87, 3.16, 13.79], [12.61, 6.12, 13.31], [13.74, 6.6, 3.64], [6.27, 5.06, 4.9], [1.39, 13.27, 7.49], [10.55, 7.64, 2.09], [7.13, 2.79, 13.85], [11.31, 11.92, 13.88], [5.32, 10.94, 13.05], [0.52, 2.97, 3.03], [6.93, 7.55, 11.21]], "Sb": [[0.9, 1.28, 12.49], [7.58, 1.32, 10.03], [2.6, 11.19, 7.11], [12.69, 3.77, 4.52], [5.4, 11.06, 4.67], [1.17, 13.86, 5.13], [10.99, 11.55, 11.46], [4.44, 1.83, 8.22], [7.55, 7.17, 4.43], [6.26, 8.33, 0.88], [6.83, 12.0, 8.18], [1.1, 7.1, 11.08], [1.27, 8.52, 4.58], [11.3, 1.58, 10.49], [2.37, 3.3, 4.74], [11.9, 8.41, 0.22], [1.52, 3.77, 8.75], [8.86, 2.77, 6.32], [2.18, 6.0, 1.43], [11.05, 4.88, 11.93], [4.05, 0.78, 1.41], [0.5, 11.1, 13.06], [3.9, 3.94, 12.63], [7.29, 6.12, 9.09]]}}, "density": {"method": "The volume that VASP's r²SCAN+rVV10 gave after the learned potential's quench.", "known_error": "It was about 4% under the measured density in 32 chalcogenide glasses and films.", "g_per_cm3": 3.51}, "thermal_conductivity": {"method": "Calculated by the harmonic theory of Allen and Feldman, in r²SCAN+rVV10 without spin, by our plane-wave PAW DFT code. That relaxed the cell's atoms again at its volume, to 0.003 eV/Å, and found its force constants by perturbation theory, at 300 eV and Γ. They were interpolated to 4×4×4 wavevectors, with the long-ranged forces of the Born charges. A mode's diffusivity sums its couplings to the others by the heat flux, and we gave that sum's delta function a Gaussian's standard deviation of 0.54 meV, which is four spacings of the lower half of the modes. The modes have Bose–Einstein statistics, and the structure is frozen at every temperature. Anharmonicity, the long free paths of sound waves, any electrons' heat and a film's interfaces are left out.", "known_error": "It usually reads low, and it failed its check on changes. For about 35 chalcogenide glasses and films at room temperature, it gave a median of about 0.75 of the measured value, and 0.6 to 1.15 for eight in ten. Most bulk selenides read about 0.7, as did Ge₂Sb₂Te₅, the best-measured film, while one laboratory's films and two Te-rich glasses mostly read high. It followed the changes among bulk Ge–Ga–Se glasses, but among like tellurides it did worse than assuming none. Other temperatures are unchecked, and many such glasses soften or crystallise below 600 K.", "at_300_k_w_per_m_k": 0.188, "along_x_y_and_z_at_300_k_w_per_m_k": [0.198, 0.194, 0.173], "by_temperature_w_per_m_k": {"100 K": 0.154, "150 K": 0.172, "200 K": 0.18, "250 K": 0.185, "300 K": 0.188, "400 K": 0.191, "500 K": 0.193, "600 K": 0.194}}, "dielectric_response": {"method": "Perturbation theory in r²SCAN+rVV10 by our DFT code, on one shifted k-point, with the ions' part from the harmonic modes at Γ. One soft mode can dominate that part in a cell.", "known_error": "These weren't checked against measurements, and defect levels in a quenched cell's gap can inflate them. In 99 chalcogenide cells the electronic constant was a median 6% above that of a method in VASP, and the static one 9%.", "electronic_dielectric_constant": 7.01, "static_dielectric_constant": 14.7, "mean_born_charges_e": {"Ge": 2.74, "S": -1.45, "Sb": 3.18}}, "run_times": ["r²SCAN+rVV10 relaxation, perturbation theory with a field and Allen–Feldman sums in our DFT code (100 atoms): 652 s on 16 vCPUs (AMD EPYC)."]}